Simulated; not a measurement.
{"formula": "K2Pu2SnS6", "space_group": "C2/m", "property": "refractive index and optical absorption", "method": {"name": "r²SCAN+rVV10 by independent particles, moved to HSE06's gap, without excitons, local fields, phonons or spin–orbit coupling", "program": "dft", "known_error": "In our test on PbTe, whose gap spin–orbit coupling nearly closes, this method falsely made it a solar cell of 28% efficiency."}, "notes": ["Spin–orbit coupling, which is left out, splits a partly filled f shell, and may change the gap and this spectrum markedly.", "The onsets share the error of HSE06's gap. We have no test on such magnets, and in our tests on four magnetic dioxides of actinides HSE06 missed the measured gap by 0.3 eV on average.", "Coordinates of k are in the reciprocal axes of the conventional cell.", "The remaining notes are on the crystal's structure and ground state.", "A partly filled 5f shell has several states in r²SCAN, and a calculation can end in one that is up to 0.1 eV per atom above the lowest, with another gap and another ranking of the magnetic orders.", "r²SCAN puts the filled 5f levels of plutonium too high and the empty ones too low, so the real gap may be much wider than r²SCAN's.", "With spin–orbit coupling a gap in r²SCAN+rVV10 is usually too narrow, so it needn't be nearer the real one than the gap without.", "r²SCAN+rVV10 can choose the wrong magnetic order, or give one to a crystal that really has none."], "caution": "Some of these results are doubtful; see the notes after them.", "values": {"refractive_index_at_long_wavelengths": 2.51, "electronic_permittivity": 6.29, "refractive_index_at_589_nm": 2.27, "refractive_index_at_589_nm_by_polarisation": {"along b": 2.14, "nearly perpendicular to the bc plane": 2.66, "at 7° from c": 2.15}, "birefringence_at_long_wavelengths": 0.62, "birefringence_at_589_nm": 0.52, "abbe_number": null, "onset_of_direct_absorption_at_1_per_μm_eV": 1.44, "onset_above_band_gap_eV": 0.38, "onset_of_direct_absorption_at_10_per_μm_eV": 1.58, "direct_absorption_at_589_nm_per_μm": 22, "efficiency_of_an_ideal_solar_cell_0.5_μm_thick_by_direct_absorption_percent": 21.6}, "structure": {"cell": {"a": 7.013, "b": 11.909, "c": 7.728, "beta": 107.59}, "sites": [["K", "4g", 0, 0.1705, 0], ["Pu", "4h", 0, 0.3333, 0.5], ["Sn", "2c", 0, 0, 0.5], ["S", "4i", 0.2396, 0, 0.3051], ["S", "8j", 0.2246, 0.1581, 0.6982]], "relaxed_in": "r²SCAN+rVV10", "starting_structure": "a calculated one from the Alexandria database"}, "ground_state": {"method": "r²SCAN+rVV10", "program": "dft", "energy_above_hull_meV_per_atom": 58, "magnetic_order": "ferromagnetic", "kind_of_order_is_decided_in_this_method": false}, "notes_on_the_results": {"notes": ["Spin–orbit coupling takes much of r²SCAN+rVV10's gap, so this spectrum, which lacks it, may be far from the real one.", "Every transition is moved up by 1.18 eV, which makes the least direct gap 1.44 eV, as in HSE06. The band gap in HSE06 is 1.06 eV, and without phonons nothing is absorbed between the two.", "The transition across r²SCAN+rVV10's least direct gap, at a point near k = (0.33, 1, −0.22), is weak: its Kane energy 2|p|²/m is 0.08 eV, as a mean over polarisations. The first transition at that point whose mean Kane energy is 1 eV or more lies 2.34 eV higher.", "Some polarisation reaches 1 per μm at 1.44 eV, and at 2.77 eV all of them do, a spread of 1.34 eV. The first polarisation lies along b and the last nearly perpendicular to the ab plane, 90° apart.", "Up to 8 eV, the mean ε₂, smoothed by 0.1 eV, has peaks of 6.4 at 1.7 eV, 3.2 at 4.3 eV and 7.3 at 6.1 eV.", "Light of 589 nm lies above the direct gap, so the index there is the real part of a complex one, which we haven't tested and which can change fast with the wavelength. The mean index doesn't rise from 656 nm to 486, where it is 2.19 and 1.83, so it has no Abbe number.", "Sunlight (AM1.5G) offers 45.2 mA/cm² above the band gap of 1.06 eV, of which a film 500 nm thick on a mirror, with no reflection at its front, absorbs 31.0 by direct transitions. With only the radiative loss of a perfect absorber with that gap, a film's efficiency would be 21.6%. With so indirect a gap a real film also absorbs with a phonon's help, as silicon does, and could be far more efficient. That is as uncertain as the absorption near the edge.", "The shift exceeds the gap that it corrects, so the strength of the absorption near the edge is uncertain. Where that absorption is strong, the index is uncertain too, even at long wavelengths. In a magnet one shift for all transitions is crude, and those within an ion's own shell, which colour many such crystals, are missing. With Pu, spin–orbit coupling could lower the edge by anything from almost nothing to about 1.2 eV, and no value from this spectrum is corrected for that. If p, d or f levels of Pu form a band edge, spin–orbit coupling mixes them, which can brighten a weak or forbidden transition, though not one that parity forbids, and can shrink the spread between polarisations. r²SCAN+rVV10 misplaces the f levels of Pu, so the transitions from or to them are unreliable.", "The remaining notes are on the crystal's structure and ground state.", "The ground state's moments on plutonium are the spins alone, without the orbital moments that spin–orbit coupling brings. The real moments on plutonium, and their order, may be quite different, or they may vanish.", "The magnetic order is undecided, since the lowest states are too close to rank with confidence."]}, "run_times": {"this_property": ["HSE06 single point with band energies, 2 runs (11 atoms, 3×3×3 k-mesh, bands at 6 k-points, spin-polarised): 4.3 to 9.9 min each on 16 vCPUs (Intel Xeon).", "PBEsol+U single point, 2 runs (11 atoms, 8 k-points, spin-polarised): 13 to 27 s each on 4 vCPUs (Intel Xeon).", "PBEsol+U search for the lowest filling of the orbitals (11 atoms, 8 k-points, spin-polarised, light settings): 70 s on 4 vCPUs (Intel Xeon).", "r²SCAN+rVV10 single point with independent-particle optics, 2 runs (11 atoms, 160 k-points, spin-polarised): 75 s (1 k-point for the optics, 39 empty bands) and 35 min (79 empty bands, k·p interpolation between the k-points) on 16 vCPUs (Intel Xeon).", "Together these used 14 vCPU-hours."]}}